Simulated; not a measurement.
{"formula": "YNi2Sb", "space_group": "P6_3/mmc", "property": "Mössbauer parameters", "of": {"nucleus": "121Sb"}, "method": {"name": "r²SCAN", "program": "dft", "known_error": "In our tests its isomer shifts missed 16 measured ones by 0.5 mm/s on average, and its quadrupole couplings missed 83 measured ones of various elements, three of them Sb's, by 10% in the median."}, "notes": ["The parameters are for atoms at rest. Velocities are for the γ ray of 37.13 keV. The coupling is eQVzz, for the ground level's tabulated quadrupole moment Q of −543 mb (Stone, IAEA, INDC(NDS)-0833, 2021).", "The hyperfine field rests on the calculated magnetic order, leaves out its orbital and dipolar parts, and isn't given as a value. At Sb in Pd₂MnSb it was 15% too large (Phys. Rev. C 13, OSTI 7362589).", "The isomer shift is against InSb, from the density at the nucleus by a straight line that is fitted to the measured shifts of 16 sites. In our tests that line put InSb itself at +0.47 mm/s, and not at zero. How well it ranks similar crystals hasn't been tested.", "Spin–orbit coupling is left out, which can move the gradients at and beside Sb. In our tests it moved some heavy elements' by next to nothing, and Bi's in Bi₂Se₃ by over half.", "The gradients are those of the magnetic state, whose order, uneven filling of the orbitals or slight distortion can give a site a gradient or an asymmetry that the structure's symmetry forbids."], "caution": "The crystal's structure or ground state is in some doubt; see the notes after the results.", "values": {"sites": {"Sb": {"isomer_shift_mm_per_s": 2.96, "quadrupole_coupling_mm_per_s": -1.74, "Vzz_1e21_V_per_m2": 3.97, "asymmetry": 0, "Vzz_axis": "along c", "contact_hyperfine_field_T": null}}}, "structure": {"cell": {"a": 4.272, "c": 8.833}, "sites": [["Y", "2c", "1/3", "2/3", 0.25], ["Ni", "4f", "1/3", "2/3", 0.5819], ["Sb", "2a", 0, 0, 0]], "relaxed_in": "r²SCAN", "starting_structure": "a calculated one from the Alexandria database"}, "ground_state": {"method": "r²SCAN", "program": "dft", "energy_above_hull_meV_per_atom": 137, "magnetic_order": "ferromagnetic"}, "notes_on_the_results": {"notes": ["At Sb the calculation gives a contact hyperfine field of +6.8 T, counted as positive along the crystal's net spin moment.", "By Löwdin's projections, Sb's valence shell holds 1.49 s and 3.83 p electrons, of which the p orbital along the axis of Vzz holds 1.28 electrons, and the two across it 1.28 each on average. These counts move charge from anions to cations, so they compare only between sites with like neighbours, and to about 0.03 electron. In our tests an imbalance of under 0.2 electron followed the gradient poorly. In a few test crystals an s electron was worth about −19 mm/s of shift, and a p electron +1.", "The remaining notes are on the crystal's structure and ground state.", "DFT often gives a metal weak moments that the real one lacks, so this one's may not be real."]}, "run_times": {"this_property": ["r²SCAN single point with electric field gradients, 2 runs (8 atoms, spin-polarised): 41 s (3,610 k-points) and 61 s (1,800 k-points) on 16 vCPUs.", "r²SCAN single point (8 atoms, 864 k-points, spin-polarised): 52 s on 4 vCPUs (AMD EPYC).", "Together these used 31 vCPU-minutes."]}}